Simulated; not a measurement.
{"material": "amorphous Hf₅₂Nb₃₁Ta₁₇ oxide", "family": "amorphous high-κ oxides", "design": {"base": "Hf", "second": "Ta", "second_percent": 17, "third": "Nb", "third_percent": 31, "fourth": null, "fourth_percent": 0, "nitrogen": 0}, "nominal_atomic_percent": {"Hf": 16.05, "Nb": 9.57, "O": 69.14, "Ta": 5.25}, "method": "The learned potential PET-MAD-S 1.6 cooled 6 melts of about 99 atoms (starting temperature 4200 to 4400 K) at 92 to 97 K/ps, with its pressure corrected to DFT's, to 45% of their starting temperature, and then to 300 K in a few ps. r²SCAN+rVV10 then relaxed each glass's atoms and volume at 0 K. Springs kept the hot anions from pairing. So fast a quench leaves more disorder than a real glass has, and the composition may really crystallise or unmix. VASP then calculated the cells in r²SCAN+rVV10 at one k-point, without spin. A cell counts as relaxed if no force is over 0.15 eV/Å. A learned potential proposes how the ions follow a strain or a field, and directions in which it slides are pinned. That can leave one cell's modulus a fifth too high. The moduli are Voigt's averages, an upper bound. Neighbours are counted within 1.32 times the cation's usual distance to its three nearest anions, and their means are over the cations. The mean bond length averages each kind of bond's median. The formation energy is from the elements' crystals and molecules, whose runs had their own cutoff and k-meshes, with no correction. The electrons' responses are plain r²SCAN's. The spectrum is of independent electrons on a finer mesh, with the empty bands raised by HSE06's shift. Tauc's line is fitted where α is 30,000 to 200,000 per cm, and no gap is given where it ends well below the cells' lowest transitions. The index is at 633 nm, from ε∞ in a finite field, with that spectrum's dispersion.", "check_against_measurements": {"summary": "Against measurements on dense films and bulk glasses of oxides and oxynitrides, this method's mean error, and its root-mean-square error in a change, were: density 1% low and 5% (45 cases); Young's modulus 18% low and 21% (29 cases); index 1% high and 3% (34 cases); dielectric constant κ 3% low and 37% (76 cases); Tauc gap 13% low and 23% (31 cases, and 1 with no value). Over amorphous materials of all sorts, they were 1% high and 2% for 50 bond lengths, and 1% high and 13% for 53 coordination numbers. No formation energy or thermal conductivity was compared.", "properties": {"density": {"bar": "met", "least_change_taken_as_resolved": "12%"}, "Young's modulus": {"bar": "missed, with an error in a change of 21% (23% among films), against a bar of 11% and 64% for predicting no change", "least_change_taken_as_resolved": "26%"}, "refractive index": {"bar": "missed, with an error in a change of 4.1% among films, against a bar of 3.5% and 19% for predicting no change", "least_change_taken_as_resolved": "7%"}, "dielectric constant κ": {"bar": "missed, with an error in a change of 37% (45% among films), against a bar of 15% and 90% for predicting no change", "least_change_taken_as_resolved": "57%"}, "Tauc gap": {"bar": "missed, with an error in a change of 23%, against a bar of 9% and 39% for predicting no change", "least_change_taken_as_resolved": "26%"}, "mean bond length": {"bar": "missed, with an error in a change of 2.7% among films, against a bar of 2% and 22% for predicting no change", "least_change_taken_as_resolved": "4%"}, "mean coordination number": {"bar": "missed, with an error in a change of 13% (15% among films), against a bar of 10% and 69% for predicting no change", "least_change_taken_as_resolved": "17%"}}}, "density_g_per_cm3": {"mean": 7.283, "standard_error": 0.07, "cells": 6}, "youngs_modulus_gpa": {"mean": 106.508, "standard_error": 3.133, "cells": 4}, "refractive_index": {"mean": 2.098, "standard_error": 0.01, "cells": 4}, "static_dielectric_constant": {"mean": 17.98, "standard_error": 0.541, "cells": 4}, "tauc_gap_ev": {"mean": 4.404, "standard_error": 0.034, "cells": 4}, "mean_coordination": {"mean": 5.962, "standard_error": 0.026, "cells": 6}, "mean_bond_length_angstrom": {"mean": 2.037, "standard_error": 0.003, "cells": 6}, "formation_energy_ev_per_atom": {"mean": -3.292, "standard_error": 0.009, "cells": 6}, "reuss_lower_bound_on_youngs_modulus_gpa": 98.628, "neighbours": {"Hf": {"O": {"number": 6.312, "median_distance_angstrom": 2.099}}, "Nb": {"O": {"number": 5.596, "median_distance_angstrom": 1.962}}, "O": {"Hf": {"number": 1.471, "median_distance_angstrom": 2.099}, "Nb": {"number": 0.774, "median_distance_angstrom": 1.962}, "Ta": {"number": 0.417, "median_distance_angstrom": 1.956}}, "Ta": {"O": {"number": 5.548, "median_distance_angstrom": 1.956}}}, "spectrum": {"note": "Near and below the gap it includes the defect states that so fast a quench leaves.", "photon_energy_ev": [3.4, 3.9, 4.4, 4.9, 5.4, 5.9, 6.4, 6.9, 7.4], "epsilon_2": [0.0, 0.0, 0.052, 0.428, 1.57, 2.882, 3.884, 4.445, 4.764]}, "notes_on_the_results": {"remarks": ["Cell 2 gave no elastic constants. They came out unstable, which this method's noise can cause.", "Cell 3 gave no elastic constants. They came out unstable, which this method's noise can cause.", "HSE06's highest filled and lowest empty levels at Γ, which may be a defect's, lie 4.05, 4.39, 4.23, 4.28 eV apart in the cells. It puts the six levels on each side of the gap 1.09 eV further apart, on average, than r²SCAN does.", "Tauc's line is fitted to the cells' mean r²SCAN spectrum of independent electrons, raised by that much, where α is 30,000 to 200,000 cm⁻¹. α first reaches 10,000 cm⁻¹ at 4.55 eV and 100,000 cm⁻¹ at 5.20 eV.", "The cells' own indices are 2.113, 2.116, 2.076, 2.085, and those cells' mean density is 7.220 g/cm³."]}, "run_times": ["melt and quench on the learned potential PET-MAD-S 1.6 (with VASP's single points, to correct its pressure), 6 runs (97 to 104 atoms): 6,403 to 7,323 s each on 4 vCPUs (AMD EPYC).", "r²SCAN+rVV10 relaxation in VASP, 6 runs (97 to 104 atoms): 302 to 1,619 s each on 16 vCPUs (AMD EPYC, Intel Xeon).", "r²SCAN response to a field in VASP, 4 runs (97 to 104 atoms): 1,850 to 2,502 s each on 16 vCPUs (AMD EPYC, Intel Xeon).", "r²SCAN+rVV10 force constants in VASP, 4 runs (97 to 104 atoms): 515 to 770 s each on 16 vCPUs (AMD EPYC).", "r²SCAN+rVV10 elastic constants in VASP, 4 runs (97 to 104 atoms): 931 to 1,492 s each on 16 vCPUs (Intel Xeon).", "HSE06 levels in VASP, 4 runs (97 to 104 atoms): 203 to 241 s each on 16 vCPUs (AMD EPYC, Intel Xeon).", "r²SCAN optical spectrum in VASP, 4 runs (97 to 104 atoms): 636 to 828 s each on 16 vCPUs (AMD EPYC, Intel Xeon).", "r²SCAN+rVV10 elastic constants in VASP, with no result, 2 runs: 937 to 1,151 s each on 16 vCPUs (Intel Xeon).", "r²SCAN response to a field in VASP (again, by damped steps, as the Born charges had missed their sum rule) (97 atoms): 2,893 s on 16 vCPUs (AMD EPYC)."]}